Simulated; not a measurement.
{"formula": "C8H24AsInSi2", "space_group": "P-1", "property": "orbital make-up of the electronic states", "method": {"name": "r²SCAN+rVV10, with Löwdin's projections of the states", "program": "our DFT code", "known_error": "In our tests on 61 crystals, our DFT code and VASP agreed within 0.05 eV on a centre and 1 point on a share nine times in ten, but another choice of orbitals often changes a share by 10 to 60% of itself, and typically moves a centre by 0.1 eV, or by 0.3 for an early metal's d and 0.7 for a metal's p."}, "notes": ["Our DFT code projects the states on free atoms' orbitals, made orthogonal by Löwdin's method, and our own script averages over energy, so counts and shares are approximate.", "A shell's centre is the mean energy of the middle 80% of its filled states, over all its element's atoms, and its marks are the means around their 10% and 90% points. Its count includes its share of the bonds, so a formally empty shell has one too.", "The shares of the highest filled and the lowest empty state are means over any states that are degenerate with them. Those within 0.3 eV can differ, since a flatter band nearby can outweigh that state.", "These states are calculated without spin–orbit coupling, which would split In 5p.", "The remaining notes are on the crystal's structure and ground state.", "In a crystal of molecules, the gap in r²SCAN+rVV10 was typically 35 to 45% narrower than by G₀W₀ in our tests."], "caution": "Some of these results are doubtful; see the notes after them.", "structure": {"cell": {"a": 9.16, "b": 9.203, "c": 9.591, "alpha": 78.12, "beta": 83.44, "gamma": 66.28}, "sites": [["In", "2i", 0.0507, 0.1658, 0.0694], ["Si", "2i", 0.192, 0.1189, 0.6454], ["Si", "2i", 0.252, 0.6816, 0.2535], ["C", "2i", 0.1214, 0.1545, 0.4607], ["C", "2i", 0.1296, 0.6136, 0.8698], ["C", "2i", 0.2289, 0.4842, 0.2917], ["C", "2i", 0.2566, 0.283, 0.6626], ["C", "2i", 0.3021, 0.122, 0.0773], ["C", "2i", 0.3195, 0.7163, 0.4162], ["C", "2i", 0.364, 0.9201, 0.6852], ["C", "2i", 0.4019, 0.6834, 0.1042], ["As", "2i", 0.0083, 0.8889, 0.1813], ["H", "2i", 0.0235, 0.2721, 0.4357], ["H", "2i", 0.0807, 0.0627, 0.4452], ["H", "2i", 0.1993, 0.6385, 0.7747], ["H", "2i", 0.0687, 0.541, 0.847], ["H", "2i", 0.1479, 0.4783, 0.3835], ["H", "2i", 0.1594, 0.4018, 0.6441], ["H", "2i", 0.1816, 0.4643, 0.2011], ["H", "2i", 0.2184, 0.1538, 0.3823], ["H", "2i", 0.2359, 0.7156, 0.5069], ["H", "2i", 0.2113, 0.5428, 0.9555], ["H", "2i", 0.3003, 0.2652, 0.7687], ["H", "2i", 0.3149, 0.2356, 0.0742], ["H", "2i", 0.3535, 0.0402, 0.1749], ["H", "2i", 0.3322, 0.8318, 0.3967], ["H", "2i", 0.3316, 0.8197, 0.6792], ["H", "2i", 0.3442, 0.3844, 0.3154], ["H", "2i", 0.3531, 0.2847, 0.5845], ["H", "2i", 0.3695, 0.0685, -0.0133], ["H", "2i", 0.3668, 0.667, 0.0054], ["H", "2i", 0.407, 0.9013, 0.7918], ["H", "2i", 0.4199, 0.7962, 0.0831], ["H", "2i", 0.4359, 0.6218, 0.4462], ["H", "2i", 0.4636, 0.9157, 0.6088], ["H", "2i", 0.4831, 0.4146, 0.8669]], "relaxed_in": "r²SCAN+rVV10", "starting_structure": "a calculated one from the Materials Project"}, "values": {"filled_shells": {"In 5s": {"electrons_per_atom": 1.0, "centre_eV": -4.38, "lower_mark_eV": -9.7, "upper_mark_eV": -3.2}, "In 5p": {"electrons_per_atom": 1.5, "centre_eV": null, "lower_mark_eV": null, "upper_mark_eV": -0.2}, "Si 3p": {"electrons_per_atom": 2.0, "centre_eV": null, "lower_mark_eV": null, "upper_mark_eV": -1.4}, "C 2p": {"electrons_per_atom": 3.7, "centre_eV": -4.18, "lower_mark_eV": -5.8, "upper_mark_eV": -1.7}, "As 4s": {"electrons_per_atom": 1.5, "centre_eV": -9.68, "lower_mark_eV": -11.2, "upper_mark_eV": -5.1}, "As 4p": {"electrons_per_atom": 3.8, "centre_eV": -1.49, "lower_mark_eV": -5.4, "upper_mark_eV": -0.1}, "H 1s": {"electrons_per_atom": 0.6, "centre_eV": -4.76, "lower_mark_eV": -8.5, "upper_mark_eV": -3.2}}, "shares_within_0.3_eV_of_the_valence_band_top_percent": {"As 4p": 47, "C 2p": 29, "In 5p": 14, "H 1s": 3, "Si 3p": 1, "the rest": 5}, "shares_within_0.3_eV_of_the_conduction_band_bottom_percent": {"H 1s": 32, "In 5s": 11, "C 2p": 5, "As 4s": 4, "In 5p": 4, "Si 3p": 3, "As 4p": 1, "the rest": 40}, "shares_of_the_highest_filled_state_percent": {"As 4p": 46, "C 2p": 31, "In 5p": 14, "H 1s": 3, "Si 3p": 1, "the rest": 5}, "shares_of_the_lowest_empty_state_percent": {"H 1s": 36, "In 5s": 11, "As 4s": 4, "C 2p": 4, "Si 3p": 1, "the rest": 44}}, "ground_state": {"method": "r²SCAN+rVV10", "program": "our DFT code", "energy_above_hull_meV_per_atom": 79, "magnetic_order": "none"}, "notes_on_the_results": {"notes": ["Part of In 5p lies far down, among the s bands, which pull its lower mark down to −11.0 eV, and can pull its centre too, which comes out at −2.61 eV, so neither is given as a value.", "Part of Si 3p lies far down, among the s bands, which pull its lower mark down to −12.3 eV, and can pull its centre too, which comes out at −4.54 eV, so neither is given as a value.", "Energies are from the valence-band top, and states are counted down to −12 eV, or −17 for In 5s, In 5p, Si 3p, C 2p, As 4s and As 4p. A shell may have gaps between its marks, so its centre is a mean and needn't be a level. Weight in a distant band can pull a mark far out, and the centre too.", "The rest of the states lies in shells that aren't named, such as most elements' outer s, or in no orbital, as between the atoms. At the conduction-band bottom it is so large that the named shells are a poor description."]}, "run_times": {"this_property": ["Our DFT code, r²SCAN+rVV10 single point with density of states (72 atoms, 3×3×3 k-mesh, 294-point k-mesh for the density of states): 3.0 min on 16 vCPUs (Intel Xeon)."]}}